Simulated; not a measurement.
{"material": "A free film of monoclinic (P2₁/c) HfO2 with (010) faces, 6 layers of cations thick, with its lattice free, bare", "series": ["A free film of monoclinic (P2₁/c) HfO2 with (010) faces, 6 layers of cations thick, bare. What changes is the strain.", "A free film of HfO2 with faces that come from the fluorite cube's {100}, 6 layers of cations thick, with its lattice free, bare. What changes is the phase and its face.", "A free film of a compound in the phase monoclinic (P2₁/c) with (010) faces, 6 layers of cations thick, with its lattice free, bare. What changes is the compound."], "method": "Plane-wave PAW DFT in VASP 6.6.1, with static nuclei and a 600 eV cutoff, on a neutral periodic film of Hf12O24 with 14 Å of vacuum and a dipole correction. It was cut from the crystal's r²SCAN+rVV10 structure (indexed on a cell of 5.087, 5.183 and 5.249 Å at 90.0°, 99.3° and 90.0°), with a face of 5.087 × 5.249 Å at 80.7°. Energies are on a 2×2 k-mesh that is shifted off Γ. Levels are on a 2×2 one with Γ, which can miss a band's edge, and so are HSE06's energies, as differences from r²SCAN+rVV10's. One-shot HSE06 is HSE06's energy and levels on r²SCAN+rVV10's orbitals, without self-consistency. There is no vibrational energy, substrate or electrode. It began as the film that was found at that lattice with the help of the learned potential PET-MAD, whose search is in its own record, and r²SCAN+rVV10 then relaxed its atoms and its face's cell, with steps from PET-MAD. Areas are those before that, and its bonds are compared with the crystal's with that strain undone. Every atom was free, with no symmetry. The other functionals' values are single points on that structure and on its crystal's. By our own marks, a film keeps its phase if at most a twentieth of its middle layers' bonds break, as few are new, and as vectors they lie within 0.42 Å of the crystal's on average. A bond that moves by over 1.2 Å counts as broken.", "known_errors": ["r²SCAN+rVV10's bare surface energies, as means over Wulff shapes, against 17 measured on oxides, nearly all by calorimetry on powders: 28% off on average (our mark is 25%), and 7 are too large in size; the changes between them are 79% off (mark 50%), and 37 of 49 go the right way. This missed our marks. The measurements disagree too: monoclinic ZrO2 has 3.45 J/m² by its heat of solution (Radha et al., 2009), and 1.93 by that of adsorbing water (Drazin and Castro, 2015).", "r²SCAN+rVV10's shifts of the outer atoms, against 18 from diffraction on TiO2, Al2O3, MgO and ZnO: 64% off on average (our mark is 40%), and 12 are too large in size; 16 of 18 have the right sign. This missed our marks.", "The crystals' ionisation energies in HSE06, one-shot or self-consistent, against 9 from photoemission on oxides and GaN: 7% off on average (our mark is 10%), and 3 are too large in size; the changes between them are 71% off (mark 50%), and 24 of 27 go the right way. This missed our marks.", "A search with twice the effort, from another seed, found a lower form, by over 0.02 J/m², in 0 of 40 bare films that keep their phase. The largest gain was 0.00 J/m², or 0% of their mean surface energy.", "The records give the forms so found, but a film with no such start may have missed as much.", "In PBEsol, Quantum ESPRESSO's energies for each area differ from VASP's by 1.1% on average, in 82 of our bare films.", "On average over the 348 of our bare HfO2 films that had both, one-shot HSE06 differs from self-consistent HSE06 by 0.3% in the energy for each area, +0.05 eV (+0.6%) in the ionisation energy and +0.13 eV (+2.5%) in the gap.", "Another code, our DFT code, with its own PAW files, puts the polar, antipolar and tetragonal crystals' r²SCAN+rVV10 energies over the monoclinic's within 2.1 meV per cation of VASP's, and within 3.5%."], "thickness_at_the_crystal's_density_nm": 1.55, "r²SCAN+rVV10_phase": "Of the 42 bonds that its middle has as cut, it has broken 2, and it has made 0 new. As vectors they lie 0.28 Å from the crystal's. The coordination there is 6.6. So it keeps its phase.", "energies": {"about": "The film's energy over that of its crystal, for the area of its two faces, so it's their mean.", "surface_energy_J_per_m2": {"r²SCAN+rVV10": 1.743, "r²SCAN": 1.524, "PBEsol": 1.431, "LDA": 1.643, "one-shot HSE06": 1.384, "HSE06": 1.382, "spread_as_percent_of_the_main_value": 21}, "the_compound's_usual_phase": "monoclinic (P2₁/c)", "the_film's_energy_over_that_phase's_crystal_meV_per_cation": {"r²SCAN+rVV10": 477.7, "r²SCAN": 417.8, "PBEsol": 392.2, "LDA": 450.3, "one-shot HSE06": 379.4, "HSE06": 378.9}}, "r²SCAN+rVV10_stress": {"principal_strains_percent": [0.21, -2.09], "energy_gained_by_freeing_the_lattice_meV_per_cation": 14.5}, "levels_eV": {"the_top's_vacuum_over_the_bottom's": {"r²SCAN+rVV10": 0.0, "r²SCAN": 0.0, "PBEsol": 0.0, "LDA": 0.0, "HSE06": 0.0}, "about_the_edges": "Against the vacuum beside each face. The film's own edges are its last filled and first empty levels, wherever in the film they lie. The crystal's edges are those of the bulk, placed by the mean potential at the middle layers' cations, so they leave out surface states and confinement.", "the_film's_own_edges": {"r²SCAN+rVV10": {"top": {"ionisation_energy": 8.41, "electron_affinity": 3.99}, "bottom": {"ionisation_energy": 8.41, "electron_affinity": 3.99}, "gap": 4.42}, "one-shot HSE06": {"top": {"ionisation_energy": 9.16, "electron_affinity": 3.51}, "bottom": {"ionisation_energy": 9.16, "electron_affinity": 3.51}, "gap": 5.66}, "HSE06": {"top": {"ionisation_energy": 9.18, "electron_affinity": 3.62}, "bottom": {"ionisation_energy": 9.18, "electron_affinity": 3.62}, "gap": 5.57}}, "the_crystal's_edges": {"r²SCAN+rVV10": {"top": {"ionisation_energy": 8.25, "electron_affinity": 3.69}, "bottom": {"ionisation_energy": 8.25, "electron_affinity": 3.69}, "gap": 4.55}, "one-shot HSE06": {"top": {"ionisation_energy": 8.98, "electron_affinity": 3.23}, "bottom": {"ionisation_energy": 8.98, "electron_affinity": 3.23}, "gap": 5.75}, "HSE06": {"top": {"ionisation_energy": 9.0, "electron_affinity": 3.35}, "bottom": {"ionisation_energy": 9.0, "electron_affinity": 3.35}, "gap": 5.66}}}, "r²SCAN+rVV10_structure": {"about": "Coordinations are Hoppe's effective ones, with their weighted bond lengths. An anion's charge is Bader's, with its hydrogens'. A face's anions are those down to 1.2 Å under its outer layer of cations.", "space_group_within_0.05_A": "Pc", "its_cut_leaves_two_like_faces": true, "the_crystal": {"coordination": 6.8, "bond_A": 2.125, "bader_charge_e": 2.65, "anions": ["4 O on 3 cations at 2.08 Å, -1.30 e", "4 O on 4 cations at 2.19 Å, -1.35 e"]}, "layers_of_cations_from_the_top": {"coordination": [5.3, 6.5, 6.6, 6.6, 6.5, 5.3], "bond_A": [2.069, 2.12, 2.114, 2.114, 2.12, 2.069], "bader_charge_e": [2.6, 2.64, 2.65, 2.65, 2.64, 2.6]}, "spacings_between_them_A": [2.406, 2.662, 2.593, 2.662, 2.406], "their_changes_from_the_crystal's_percent": [-7.1, 2.7, 0.1, 2.7, -7.1], "each_face's_anions_and_any_foreign_ones_inside": {"top": ["2 O on 2 cations at 1.97 Å, -1.23 e", "2 O on 4 cations at 2.21 Å, -1.36 e"], "bottom": ["2 O on 2 cations at 1.97 Å, -1.23 e", "2 O on 4 cations at 2.21 Å, -1.36 e"]}, "cell_A": [[5.092, -0.025, 0.0], [0.824, 5.073, 0.0], [0.0, 0.0, 28.9]], "fractional_positions": {"O": "0.4953 0.5081 0.7571; 0.9978 0.0045 0.7569; 0.9967 0.5094 0.6930; 0.4962 0.0043 0.6914; 0.5065 0.5001 0.6668; 0.9900 0.0242 0.6652; 0.0985 0.6210 0.6058; 0.5360 0.0334 0.5973; 0.6086 0.5463 0.5802; 0.0615 0.1521 0.5773; 0.9315 0.8458 0.5166; 0.4441 0.0355 0.5026; 0.4440 0.5355 0.4974; 0.9314 0.3458 0.4834; 0.0614 0.6521 0.4227; 0.6084 0.0463 0.4198; 0.5358 0.5334 0.4027; 0.0982 0.1210 0.3942; 0.9896 0.5243 0.3348; 0.5061 0.0002 0.3332; 0.4957 0.5043 0.3086; 0.9963 0.0094 0.3070; 0.9970 0.5043 0.2432; 0.4946 0.0080 0.2429", "Hf": "0.7461 0.2552 0.7203; 0.2482 0.7571 0.7201; 0.7469 0.7462 0.6375; 0.2417 0.2640 0.6365; 0.2826 0.8028 0.5524; 0.7277 0.2325 0.5374; 0.7276 0.7325 0.4627; 0.2825 0.3029 0.4476; 0.2414 0.7640 0.3635; 0.7466 0.2462 0.3625; 0.2477 0.2572 0.2799; 0.7456 0.7553 0.2797"}}, "run_times": ["a crystal's r²SCAN+rVV10 relaxation in VASP, with steps from PET-MAD, 3 runs (12 to 24 atoms): 415 to 482 s each on 16 vCPUs (AMD EPYC).", "a search of the faces with the learned potential PET-MAD, 2 runs (36 atoms): 112 to 227 s each on 16 vCPUs (AMD EPYC, Intel Xeon).", "a film's r²SCAN+rVV10 relaxation in VASP, with steps from PET-MAD, 2 runs (36 atoms): 463 to 722 s each on 16 vCPUs (AMD EPYC).", "relaxations with the learned potential PET-MAD, 2 runs (36 atoms): 22 to 27 s each on 8 vCPUs (AMD EPYC, Intel Xeon).", "a film's single points in VASP, in r²SCAN+rVV10, r²SCAN, PBEsol and the LDA, with Bader's charges by critic2 (36 atoms): 567 s on 16 vCPUs (Intel Xeon).", "a film's one-shot HSE06 single point in VASP, after one in r²SCAN+rVV10 (36 atoms): 403 s on 16 vCPUs (Intel Xeon).", "a film's HSE06 single point in VASP, after one in r²SCAN+rVV10 (36 atoms): 2,330 s on 32 vCPUs (AMD EPYC).", "a crystal's single points in VASP, in r²SCAN+rVV10, r²SCAN, PBEsol and the LDA, with Bader's charges by critic2 (12 atoms): 205 s on 8 vCPUs (AMD EPYC).", "a crystal's one-shot HSE06 single point in VASP, after one in r²SCAN+rVV10, 2 runs (12 atoms): 109 to 135 s each on 8 vCPUs (AMD EPYC).", "a crystal's HSE06 single point in VASP, after one in r²SCAN+rVV10 (12 atoms): 406 s on 16 vCPUs (Intel Xeon).", "a crystal's single points in VASP, in r²SCAN+rVV10, r²SCAN, PBEsol and the LDA, with Bader's charges by critic2 (12 atoms): 176 s on 16 vCPUs (AMD EPYC).", "a crystal's HSE06 single point in VASP, after one in r²SCAN+rVV10 (12 atoms): 583 s on 32 vCPUs (AMD EPYC).", "a crystal's r²SCAN+rVV10 relaxation in VASP, with steps from PET-MAD, 6 runs (12 atoms): 264 to 519 s each on 8 vCPUs (AMD EPYC)."]}